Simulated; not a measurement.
{"formula": "MgMnO3", "space_group": "Pnma", "property": "Bader charges", "method": {"name": "r²SCAN+U (U = 1.7 eV on Mn), with Bader's analysis of the density", "program": "our DFT code", "known_error": "In our tests on over 100 crystals, our DFT code's and VASP's mean charges of an element differed by 0.01 e in the median, and by about 0.3 e at most, in perchlorates, where our DFT code's match a calculation with all the electrons."}, "notes": ["A Bader charge is not an oxidation state: in a salt it's usually smaller, and in an alloy it also counts how the atoms share the space.", "Our own script averages the atoms' charges, and gives any maximum of the density on a bond between two like atoms of a non-metal or metalloid to those atoms.", "The remaining notes are on the crystal's structure and ground state.", "In our tests on oxides, the gap in r²SCAN with a U missed measured ones by 0.5 eV on average, and was about as often too wide as too narrow.", "r²SCAN+U can choose the wrong magnetic order, or give one to a crystal that really has none."], "caution": "The crystal's structure or ground state is in some doubt; see the notes after the results.", "structure": {"cell": {"a": 5.142, "b": 7.192, "c": 4.923}, "sites": [["Mg", "4c", 0.0652, 0.25, 0.4815], ["Mn", "4a", 0, 0, 0], ["O", "4c", 0.4469, 0.25, 0.6253], ["O", "8d", 0.194, 0.5648, 0.6882]], "relaxed_in": "r²SCAN+U (U = 1.7 eV on Mn)", "starting_structure": "a calculated one from the Materials Project"}, "values": {"mean_charges_e": {"Mg": 1.77, "Mn": 2.02, "O": -1.26}, "mean_basin_volumes_Å3": {"Mg": 4.7, "Mn": 6.5, "O": 11.4}}, "ground_state": {"method": "r²SCAN+U", "program": "our DFT code", "energy_above_hull_meV_per_atom": 71, "magnetic_order": "antiferromagnetic"}, "notes_on_the_results": {"notes": ["The remaining notes are on the crystal's structure and ground state.", "The crystal lies 71 meV per atom above another structure of this formula, one from the Materials Project in space group R-3."]}, "run_times": {"this_property": ["Our DFT code, r²SCAN+U single point with Bader charges (20 atoms, 216 k-points, spin-polarised): 30 s on 16 vCPUs (AMD EPYC)."]}}